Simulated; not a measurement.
{"material": "amorphous SiO₂/largely crystalline HfO₂ with an oxide layer of Hg", "family": "dipole layers between amorphous silica and largely crystalline hafnia", "design": {"dopant": "Hg", "codopant": null, "share": 50}, "added_cations_1e14_per_cm2": {"Hg": 7.26}, "method": "Learned potentials made this structure. NEP89 quenched the two films, and PET-MAD relaxed them, and then, with every mass set to 25 u, melted the middle of the stack at 5000 K, held it at 3200 K for 4.5 ps, cooled it to 1400 K in 9 ps and then to 100 K, and relaxed it. r²SCAN at 500 eV (PAW, Γ point, dipole correction) then relaxed it for up to 12 steps, towards 0.12 eV/Å. Atoms tagged 0 stayed where the potentials put them, and those tagged 2 moved as one body. The undoped stacks' and crystalline oxides' values were calculated beforehand in the DFT code, with the same PAW files. A threshold shift is the vacuum step of a blank, which is the same stack with a layer of HfO₂, less this stack's.", "check_against_measurements": "This method missed its check: for six elements, differences between mean shifts were 0.32 V off, where 0.25 was allowed and predicting no change gives 0.44. That supports a large change's direction, and not its size. The other quantities are unchecked. No measured shift was compared for Hg.", "limits": "There is no silicon channel, gate metal or fixed charge, and the layer was put at the interface by hand. The potentials have no explicit long-range electrostatics. PET-MAD's energies favour large dipoles more than r²SCAN's do, so it probably exaggerates differences between layers. The slab's free faces can set its gap. The melt's height is fixed by an assumed volume for each oxide, which the added thickness mostly repeats.", "note": "This is one small glass. Its step scatters from glass to glass by 0.6 to 1.2 V, depending on the layer, so only the mean of many is a prediction. A state's shares are as the DFT code divides it among the atoms, and another division would give other shares.", "zero_of_the_shifts": "The blank only adds HfO₂ to HfO₂, which should shift nothing, yet its vacuum step lies 0.26 ± 0.05 V from that of the stack with no layer, for an unknown cause. So the zero of these shifts is unsure by about that much, and those from the blank were mostly more negative than the measured ones.", "r2SCAN": {"vacuum_step_hafnia_less_silica_eV": -0.43, "slab_gap_eV": 0.439, "highest_filled_state_shares": {"O": 0.82, "Si": 0.01, "Hf": 0.02, "Hg": 0.15}, "lowest_empty_state_shares": {"O": 0.53, "Si": 0.03, "Hf": 0.01, "Hg": 0.43}, "threshold_shift_V": -0.366, "largest_force_left_eV_per_angstrom": 0.319, "dopants": {"Hg": {"effective_coordination_number": 2.39, "oxygen_bond_angstrom": 2.082, "share_of_its_oxygens_on_Si": 0.75, "share_of_its_oxygens_on_Hf": 0.31}}, "Si_O_Si_bridges": 40, "oxygens_on_one_Si": 16, "O_O_bonds": 0}, "structure_from_the_learned_potentials": {"cell_angstrom": [10.5, 10.5, 29.0], "elements": "O Si O O Si O O O Si O O O Si Si O O Si O O Si Si Si O O O O O O O Si Si O O Si O Si Si O Si O O O O O O O Si O O Si O Si O Si O Si O O O Si O O O Si O O Si Si O O O O O O Hf O O Hf O Hf O Hf O O Hf O O O O O O Hf O O Hf Hf O O Hf O Hf O O O O O O Hf Hf Hf O Hf O Hf Hf O Hf O O O O Hf O O O Hf Hf O O Hf O O O Hf O O Hf O O O Hf O O O Hg O Hg O O O O O Hg Hg O Hg Hg Hg Hg O", "tags": "1110100111100111100000000110110111001101000010001111101001101001000010112221222212112121221121211111221121111122211211221122122112221211122212211111111111111111", "positions_angstrom": [[0.089, 8.926, 12.825], [9.37, 9.608, 12.042], [5.964, 6.177, 9.095], [5.727, 4.44, 7.311], [4.598, 7.28, 13.403], [9.86, 3.636, 5.911], [4.069, 10.345, 7.65], [7.488, 7.745, 10.28], [8.123, 8.386, 16.317], [6.848, 3.854, 9.665], [7.926, 8.997, 12.491], [3.89, 1.062, 5.307], [5.192, 7.603, 6.095], [6.076, 2.618, 10.389], [0.776, 4.916, 10.02], [3.25, 5.687, 9.073], [1.655, 6.039, 9.259], [2.062, 2.992, 5.66], [9.553, 6.292, 6.069], [6.739, 4.906, 8.469], [4.602, 10.347, 6.104], [10.162, 10.208, 6.537], [0.714, 2.523, 7.847], [4.682, 3.587, 5.223], [3.867, 2.398, 7.566], [9.336, 0.725, 12.154], [2.266, 1.438, 12.304], [0.279, 1.008, 5.74], [9.052, 2.108, 9.668], [8.475, 8.63, 9.366], [3.622, 2.554, 5.946], [1.632, 7.361, 10.231], [4.745, 3.093, 11.132], [7.377, 7.586, 11.897], [6.201, 0.14, 6.272], [4.479, 6.776, 8.939], [2.872, 8.075, 11.005], [0.787, 1.158, 10.139], [4.22, 1.172, 8.592], [3.259, 1.067, 9.824], [7.399, 4.626, 5.335], [4.439, 8.884, 5.397], [8.222, 4.952, 7.782], [5.248, 6.187, 5.301], [5.679, 1.513, 9.239], [1.017, 6.368, 7.777], [5.783, 4.693, 5.718], [9.318, 7.638, 8.405], [4.785, 5.74, 14.06], [8.485, 2.845, 16.267], [5.867, 7.4, 12.375], [2.133, 0.68, 10.889], [8.293, 6.323, 12.369], [8.778, 4.847, 6.236], [4.483, 8.405, 14.498], [7.301, 9.563, 6.775], [8.658, 9.953, 5.996], [9.731, 8.169, 16.468], [7.279, 1.749, 16.28], [10.303, 7.266, 7.161], [7.181, 2.018, 11.426], [10.142, 0.188, 8.091], [4.367, 7.405, 7.466], [8.804, 2.013, 11.319], [7.586, 9.566, 8.377], [0.325, 8.695, 6.507], [10.347, 1.604, 8.859], [0.586, 2.57, 6.232], [9.495, 3.284, 12.046], [6.732, 8.081, 6.372], [9.462, 9.363, 10.409], [4.183, 7.943, 10.027], [8.737, 9.516, 21.762], [5.238, 6.793, 21.962], [1.738, 8.268, 23.347], [10.31, 8.272, 19.293], [3.48, 1.872, 23.771], [10.484, 0.431, 22.241], [5.231, 4.264, 21.765], [10.484, 5.68, 22.248], [7.846, 9.464, 15.198], [5.24, 8.267, 23.352], [3.428, 5.45, 20.116], [8.227, 3.414, 17.805], [6.986, 0.429, 22.248], [1.929, 7.928, 17.992], [6.984, 1.869, 23.776], [10.014, 2.242, 16.384], [10.488, 9.563, 23.715], [1.736, 6.793, 21.96], [7.269, 6.978, 16.285], [8.743, 4.334, 19.569], [1.734, 1.544, 21.955], [6.981, 2.935, 19.856], [8.732, 3.016, 23.352], [1.653, 9.286, 19.577], [3.486, 0.193, 20.13], [8.383, 3.98, 15.112], [3.525, 6.792, 18.569], [2.399, 3.485, 14.233], [1.732, 3.015, 23.349], [6.991, 9.563, 23.725], [3.458, 2.923, 20.004], [8.849, 5.989, 18.307], [3.487, 7.123, 23.771], [5.208, 5.5, 18.178], [3.447, 8.188, 20.01], [6.869, 1.58, 18.306], [0.145, 1.474, 18.176], [1.694, 4.072, 19.623], [10.484, 1.868, 23.772], [3.486, 5.68, 22.246], [8.737, 6.794, 21.96], [3.519, 1.496, 18.57], [5.26, 4.056, 19.624], [8.734, 1.546, 21.959], [0.15, 6.874, 17.711], [7.741, 8.78, 17.868], [3.49, 9.565, 23.723], [10.489, 7.121, 23.776], [1.789, 0.215, 18.125], [8.66, 9.501, 19.6], [5.243, 9.514, 21.766], [5.236, 1.542, 21.962], [6.974, 5.444, 20.073], [8.739, 8.267, 23.349], [6.985, 5.679, 22.25], [0.075, 5.374, 20.14], [5.096, 2.74, 18.061], [3.485, 0.43, 22.245], [6.975, 4.311, 23.726], [1.742, 9.514, 21.762], [0.651, 6.213, 15.771], [5.232, 3.017, 23.351], [6.922, 0.207, 20.089], [0.053, 0.166, 20.116], [5.266, 9.333, 19.642], [8.726, 4.266, 21.768], [6.989, 7.119, 23.777], [1.732, 4.264, 21.766], [6.862, 6.832, 18.389], [10.477, 4.311, 23.722], [3.481, 4.314, 23.723], [1.934, 2.719, 17.96], [4.046, 3.955, 12.828], [8.785, 0.638, 18.345], [3.93, 0.732, 13.509], [3.258, 7.295, 12.394], [5.112, 7.976, 18.12], [10.397, 2.953, 19.507], [6.966, 8.13, 20.009], [1.837, 5.381, 18.007], [6.022, 10.224, 14.647], [0.691, 3.167, 13.143], [5.197, 0.262, 18.158], [0.281, 7.53, 14.274], [9.746, 5.618, 11.149], [1.973, 4.363, 16.07], [6.73, 5.129, 14.759], [2.43, 9.604, 11.212]]}, "structure_after_r2SCAN": {"cell_angstrom": [10.5, 10.5, 29.0], "elements": "O Si O O Si O O O Si O O O Si Si O O Si O O Si Si Si O O O O O O O Si Si O O Si O Si Si O Si O O O O O O O Si O O Si O Si O Si O Si O O O Si O O O Si O O Si Si O O O O O O Hf O O Hf O Hf O Hf O O Hf O O O O O O Hf O O Hf Hf O O Hf O Hf O O O O O O Hf Hf Hf O Hf O Hf Hf O Hf O O O O Hf O O O Hf Hf O O Hf O O O Hf O O Hf O O O Hf O O O Hg O Hg O O O O O Hg Hg O Hg Hg Hg Hg O", "tags": "1110100111100111100000000110110111001101000010001111101001101001000010112221222212112121221121211111221121111122211211221122122112221211122212211111111111111111", "positions_angstrom": [[0.177, 9.01, 12.804], [9.413, 9.597, 12.011], [5.958, 6.162, 9.117], [5.727, 4.44, 7.311], [4.575, 7.52, 13.365], [9.86, 3.636, 5.911], [4.069, 10.345, 7.65], [7.441, 7.795, 10.259], [7.778, 8.387, 16.027], [6.904, 3.83, 9.635], [8.036, 8.896, 12.501], [3.89, 1.062, 5.307], [5.192, 7.603, 6.095], [6.073, 2.661, 10.383], [0.776, 4.85, 9.978], [3.254, 5.678, 9.064], [1.653, 5.994, 9.244], [2.062, 2.992, 5.66], [9.553, 6.292, 6.069], [6.739, 4.906, 8.469], [4.602, 10.347, 6.104], [10.162, 10.208, 6.537], [0.714, 2.523, 7.847], [4.682, 3.587, 5.223], [3.867, 2.398, 7.566], [9.3, 0.712, 12.125], [2.168, 1.344, 12.304], [0.279, 1.008, 5.74], [9.018, 2.068, 9.65], [8.475, 8.632, 9.356], [3.622, 2.554, 5.946], [1.615, 7.281, 10.265], [4.847, 3.401, 11.108], [7.383, 7.558, 11.862], [6.201, 0.14, 6.272], [4.479, 6.776, 8.939], [2.829, 8.102, 10.945], [0.764, 1.22, 10.149], [4.22, 1.172, 8.592], [3.259, 1.179, 9.843], [7.399, 4.626, 5.335], [4.439, 8.884, 5.397], [8.222, 4.952, 7.782], [5.248, 6.187, 5.301], [5.654, 1.531, 9.272], [1.017, 6.368, 7.777], [5.783, 4.693, 5.718], [9.318, 7.638, 8.405], [4.474, 6.118, 14.169], [7.89, 2.73, 15.833], [5.872, 7.473, 12.401], [2.102, 0.685, 10.816], [8.205, 6.212, 12.234], [8.778, 4.847, 6.236], [4.516, 8.901, 14.286], [7.301, 9.563, 6.775], [8.658, 9.953, 5.996], [9.331, 8.034, 16.193], [6.55, 1.658, 15.836], [10.303, 7.266, 7.161], [7.119, 1.981, 11.422], [10.142, 0.188, 8.091], [4.367, 7.405, 7.466], [8.738, 1.982, 11.289], [7.586, 9.566, 8.377], [0.325, 8.695, 6.507], [10.347, 1.604, 8.859], [0.586, 2.57, 6.232], [9.409, 3.269, 12.013], [6.732, 8.081, 6.372], [9.489, 9.346, 10.387], [4.165, 7.938, 10.023], [8.127, 9.712, 21.382], [4.628, 6.989, 21.581], [1.128, 8.463, 22.967], [9.721, 8.382, 19.017], [2.87, 2.068, 23.391], [9.874, 0.627, 21.861], [4.621, 4.46, 21.385], [9.874, 5.876, 21.868], [7.651, 9.614, 15.027], [4.63, 8.462, 22.972], [2.883, 5.595, 19.763], [7.534, 3.334, 17.325], [6.376, 0.625, 21.868], [1.328, 8.031, 17.689], [6.374, 2.065, 23.396], [9.378, 2.107, 15.944], [9.878, 9.758, 23.334], [1.126, 6.989, 21.579], [6.74, 7.134, 15.882], [8.073, 4.401, 19.183], [1.124, 1.739, 21.575], [6.393, 3.105, 19.513], [8.122, 3.212, 22.972], [1.073, 9.434, 19.224], [2.876, 0.355, 19.731], [7.746, 3.802, 14.644], [2.957, 6.95, 18.243], [2.327, 3.319, 14.198], [1.122, 3.211, 22.968], [6.381, 9.759, 23.344], [2.847, 3.069, 19.617], [8.18, 5.973, 17.891], [2.877, 7.319, 23.391], [4.605, 5.639, 17.778], [2.877, 8.35, 19.664], [6.246, 1.689, 18.069], [-0.457, 1.56, 17.834], [1.091, 4.183, 19.291], [9.874, 2.064, 23.392], [2.876, 5.876, 21.866], [8.127, 6.989, 21.58], [2.906, 1.647, 18.19], [4.627, 4.243, 19.268], [8.124, 1.742, 21.579], [-0.392, 6.827, 17.644], [7.306, 8.815, 17.534], [2.88, 9.761, 23.343], [9.879, 7.316, 23.395], [1.195, 0.323, 17.726], [8.076, 9.626, 19.258], [4.633, 9.71, 21.386], [4.626, 1.738, 21.582], [6.346, 5.606, 19.683], [8.129, 8.463, 22.969], [6.375, 5.874, 21.869], [-0.483, 5.602, 19.638], [4.514, 2.876, 17.723], [2.875, 0.625, 21.865], [6.365, 4.507, 23.346], [1.132, 9.71, 21.382], [0.168, 6.075, 15.575], [4.622, 3.213, 22.971], [6.29, 0.378, 19.707], [-0.536, 0.338, 19.694], [4.65, 9.476, 19.285], [8.116, 4.462, 21.388], [6.379, 7.315, 23.397], [1.122, 4.46, 21.385], [6.263, 6.973, 18.024], [9.867, 4.507, 23.342], [2.871, 4.51, 23.343], [1.291, 2.838, 17.598], [3.757, 3.523, 12.755], [8.144, 0.754, 17.988], [3.47, 0.478, 13.69], [3.221, 7.589, 12.433], [4.535, 8.137, 17.736], [9.751, 3.117, 19.104], [6.35, 8.301, 19.629], [1.354, 5.503, 17.744], [5.775, 10.464, 14.934], [0.532, 3.109, 13.165], [4.595, 0.38, 17.732], [0.102, 7.501, 14.153], [9.688, 5.55, 11.034], [1.716, 4.537, 15.821], [6.236, 5.122, 14.561], [2.343, 9.618, 11.009]]}, "run_times": ["melt and quench of 2 cells with the learned potential PET-MAD, 64 runs (160 atoms): 2,447 to 7,797 s each on 4 vCPUs (AMD EPYC, Intel Xeon).", "r²SCAN relaxation, 121 runs (160 atoms): 114 to 1,939 s each on 16 vCPUs (AMD EPYC, Intel Xeon).", "HSE06 single point, 3 runs (160 atoms): 553 to 1,151 s each on 16 vCPUs (AMD EPYC, Intel Xeon)."]}